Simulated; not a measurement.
{"formula": "ZnInAlTe4", "space_group": "I-4", "property": "Pockels effect", "method": {"name": "r²SCAN perturbation theory for χ⁽²⁾, the Raman tensors and the Born charges, and r²SCAN+rVV10 finite displacements for the vibrations at Γ, in a clamped cell at 0 K and at low optical frequency", "program": "The DFT code, with our own scripts for combining those by Veithen, Gonze and Ghosez's formula", "known_error": "In our tests on three crystals whose gaps in r²SCAN are under 1.5 eV, CdSe's r was 0.9 times the measured one, GaAs's 1.4 times, and CuCl's had the wrong sign."}, "notes": ["r is in Voigt's notation, with x, y and z along a, b and c. Symmetry gives the entries that aren't listed, and all change sign in the inverted crystal.", "Each largest value is over all polarisations of the light and directions of the field. The field's sense, which isn't given, is the one that makes r positive, and its parts' signs follow that.", "A field E changes the refractive index n by −n³rE/2.", "The values leave out spin–orbit coupling.", "The remaining notes are on the crystal's structure and ground state.", "The gap in r²SCAN+rVV10 is typically 20 to 30% too narrow, by our tests.", "With spin–orbit coupling a gap in r²SCAN+rVV10 is usually too narrow, so it needn't be nearer the real one than the gap without."], "structure": {"cell": {"a": 6.145, "c": 11.891}, "sites": [["Zn", "2a", 0, 0, 0], ["In", "2b", 0, 0, 0.5], ["Al", "2c", 0, 0.5, 0.25], ["Te", "8g", 0.2279, 0.2502, 0.8618]], "relaxed_in": "r²SCAN+rVV10", "starting_structure": "a calculated one, made by putting other elements into a structure from the Materials Project or the Crystallography Open Database and relaxing it with the learned potential PET-OMat"}, "values": {"largest_r_pm_per_V": 5.43, "largest_n3r_pm_per_V": 124, "largest_n3r_over_the_permittivity_along_the_field_pm_per_V": 11.6, "of_the_largest_r": {"light_polarised": "at θ = 52° from z and φ = 44° from x", "field": "at θ = 60° from z and φ = 43° from x", "electrons_part_pm_per_V": 4.7, "ions_part_pm_per_V": 0.73, "clamped_permittivity_along_the_field": 10.7, "vibrations_that_give_most": [{"frequency_cm-1": 57, "part_pm_per_V": 1.15, "kinetic_energy": "73% on Te and 18% on In"}, {"frequency_cm-1": 167, "part_pm_per_V": -0.57, "kinetic_energy": "48% on Te, 40% on In and 12% on Zn"}]}, "r_pm_per_V": {"r41": 4.85, "r63": 4.34, "r51": 0.22, "r13": 0.14}, "electrons_parts_pm_per_V": {"r41": 4.09, "r63": 4.09, "r51": -0.06, "r13": -0.06}, "ions_parts_pm_per_V": {"r41": 0.76, "r63": 0.25, "r51": 0.28, "r13": 0.21}, "refractive_indices_for_light_polarised": {"across c": 2.833, "along c": 2.834}}, "ground_state": {"method": "r²SCAN+rVV10", "program": "dft", "energy_above_hull_meV_per_atom": 0, "magnetic_order": "none"}, "notes_on_the_results": {"notes": ["The electrons' response keeps r²SCAN's own gap, which is about 1.5 eV on its k-mesh, though a mesh can miss the band edges. The cell is clamped, as above its acoustic resonances, so the part that a piezoelectric strain adds is left out.", "The product n³r is largest for about the same light and field as r.", "The ratio of n³r to the clamped permittivity along the field is largest for about the same light and field as r."]}, "run_times": {"this_property": ["r²SCAN DFPT Raman tensors and χ⁽²⁾ with their ground state (7 atoms, 4×4×4 k-mesh, 9×9×9 k-mesh for the density and further k-points of its own for the field's response): 5.4 min on 16 vCPUs (Intel Xeon).", "r²SCAN+rVV10 finite-difference Γ-point phonons with their ground state (7 atoms, 75 k-points): 45 s on 16 vCPUs (AMD EPYC).", "r²SCAN DFPT permittivity and Born charges with their ground state (7 atoms, 75 k-points, 7×7×7 k-mesh for the density and further k-points of its own for the field's response): 45 s on 16 vCPUs (AMD EPYC).", "Together these used 1.8 vCPU-hours."]}}